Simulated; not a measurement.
{"material": "amorphous Ti₀.₆Nd₀.₄O₁.₈ on InGaP₂", "family": "amorphous insulators on silicon, germanium and other cubic channels", "design": {"channel": "InGaP2", "host": "Ti", "guest": "Nd", "share": 0.4, "nitrogen": 0}, "what": "one cell of amorphous Ti₀.₆Nd₀.₄O₁.₈", "formula": "Nd14Ti21O63", "method": "Quenched from the melt with the learned potential PET-MAD, which also gave the vibrations, and relaxed with its cell in r²SCAN (our DFT code). The gap with vibrations is from one snapshot, so its difference from the gap at rest is noisy. A gap is at Γ. It passes over one filled level for every 20 anions, and up to as many empty ones that are spread over fewer than ten atoms. The optical permittivity is from r²SCAN in VASP.", "check_against_measurements": {"summary": "This method failed its check, against internal photoemission from one group on 12 channels and photoemission from seven groups on silicon. Between channels, a change in the insulator's conduction edge over the channel's valence edge was 0.68 eV off (root mean square), where 0.5 was allowed and predicting no change gives 0.70. A change of insulator was 0.69 eV off for electrons, against 0.64, and 0.87 for holes, against 0.92. Without silica, both were about twice as far off as predicting no change. Against internal photoemission, the conduction edges of insulators other than silica lay 0.5 eV too low on silicon, on average, and 0.5 eV too high on germanium. Barriers for holes were 0.7 eV too high on average, and Al₂O₃'s and HfO₂'s on silicon 0.9 to 2.3 eV too high. Nine of the alloy channels weren't compared, SiGe among them. The channel's gap, which the barrier for electrons subtracts, is unchecked, as are the density, the permittivity and the bonds.", "properties": {}}, "known_limit": "Where our DFT code holds a lanthanide's 4f shell in the core, it uses pslibrary's PAW files with an added f projector. That projector was set by agreement with VASP, so a repeat in VASP isn't wholly independent.", "caveats": ["The learned potential treated Nd as La. DFT has Nd with its 4f shell in the core, so the edges leave out any 4f levels.", "By our own rule, a cell is partly crystallised if its cations' strongest Bragg peak is over half a perfect crystal's. Glassy ones have 0.15 to 0.4 of it, and some lie between.", "The hybrid's gaps of these glasses can miss those of real films by about 2 eV either way. Silica's is 9.9 eV against a measured 8.9 (Afanas'ev and Stesmans, 2000)."], "quench_ps": 14.7, "partly_crystallised": false, "density_g_cm3": 4.974, "optical_permittivity_zz": 4.357, "gap_ev": {"r2scan": 3.379, "hse06": 4.549, "dielectric_dependent_pbe0": 5.121, "dielectric_dependent_pbe0_with_vibrations": 5.083}, "cations": {"Nd": {"anions_around": 7.357, "median_bond_angstrom": 2.453}, "Ti": {"anions_around": 5.143, "median_bond_angstrom": 1.896}}, "largest_force_left_ev_angstrom": 0.027, "structure_from_learned_potential": {"lattice_angstrom": [[11.214, 0.0, 0.0], [0.0, 11.214, 0.0], [0.0, 0.0, 11.214]], "sites_fractional": [["O", 0.74, 0.1422, 0.6162], ["Ti", 0.9234, 0.7749, 0.4221], ["O", 0.7914, 0.9169, 0.7463], ["O", 0.3029, 0.8969, 0.9648], ["Ti", 0.1429, 0.1087, 0.1327], ["Ti", 0.4553, 0.8378, 0.6099], ["O", 0.3675, 0.9642, 0.5788], ["Ti", 0.3175, 0.2858, 0.9289], ["O", 0.9805, 0.0322, 0.5727], ["O", 0.692, 0.7382, 0.8648], ["Nd", 0.1799, 0.0514, 0.6511], ["O", 0.1451, 0.4698, 0.3188], ["O", 0.1745, 0.8582, 0.7553], ["O", 0.327, 0.2062, 0.6017], ["O", 0.3182, 0.7083, 0.6009], ["Nd", 0.0932, 0.5198, 0.9589], ["Nd", 0.8281, 0.0392, 0.9483], ["Ti", 0.7148, 0.2233, 0.4541], ["O", 0.12, 0.7529, 0.9909], ["Ti", 0.2172, 0.7021, 0.733], ["O", 0.9811, 0.9241, 0.3324], ["O", 0.481, 0.4374, 0.1802], ["Ti", 0.6617, 0.7209, 0.0495], ["Nd", 0.8778, 0.2763, 0.1944], ["O", 0.1372, 0.0739, 0.8628], ["O", 0.0076, 0.1995, 0.0314], ["O", 0.9669, 0.8825, 0.8899], ["O", 0.5558, 0.9443, 0.3494], ["O", 0.7986, 0.0846, 0.1403], ["Ti", 0.8845, 0.577, 0.2006], ["O", 0.3487, 0.6871, 0.0937], ["O", 0.3988, 0.166, 0.8612], ["Nd", 0.3863, 0.0812, 0.3715], ["O", 0.1858, 0.3286, 0.8513], ["O", 0.0733, 0.7126, 0.4009], ["O", 0.9669, 0.3822, 0.858], ["O", 0.0964, 0.3021, 0.5385], ["O", 0.0769, 0.9651, 0.0792], ["O", 0.5138, 0.7328, 0.4813], ["Ti", 0.6141, 0.8756, 0.8141], ["Ti", 0.8222, 0.9996, 0.6092], ["Nd", 0.8672, 0.7088, 0.7417], ["Nd", 0.8081, 0.3322, 0.7267], ["O", 0.3702, 0.5721, 0.344], ["O", 0.5877, 0.9257, 0.6505], ["O", 0.266, 0.0258, 0.1979], ["Ti", 0.4941, 0.7999, 0.3261], ["O", 0.3133, 0.299, 0.3579], ["Ti", 0.2868, 0.4416, 0.2712], ["Ti", 0.1331, 0.917, 0.9172], ["O", 0.9898, 0.702, 0.1653], ["O", 0.5135, 0.5123, 0.568], ["O", 0.9577, 0.462, 0.1136], ["O", 0.5916, 0.7632, 0.1965], ["O", 0.2595, 0.4661, 0.1039], ["O", 0.1715, 0.0595, 0.4412], ["O", 0.6892, 0.2968, 0.0674], ["Ti", 0.3888, 0.5856, 0.5048], ["Nd", 0.1729, 0.8089, 0.2158], ["O", 0.8053, 0.8886, 0.4939], ["O", 0.2679, 0.4782, 0.5501], ["O", 0.8155, 0.7205, 0.3201], ["Nd", 0.7134, 0.5492, 0.4697], ["O", 0.3008, 0.6382, 0.8576], ["O", 0.793, 0.8379, 0.0628], ["O", 0.7397, 0.5447, 0.693], ["O", 0.6875, 0.3126, 0.3086], ["Nd", 0.4452, 0.0449, 0.0289], ["Ti", 0.5856, 0.3007, 0.1808], ["O", 0.7433, 0.598, 0.1126], ["O", 0.8783, 0.4906, 0.3388], ["O", 0.9183, 0.6396, 0.9312], ["O", 0.4219, 0.4159, 0.9338], ["O", 0.5321, 0.8505, 0.9843], ["Ti", 0.4153, 0.5223, 0.0612], ["O", 0.6088, 0.3263, 0.7613], ["Ti", 0.039, 0.2353, 0.8792], ["O", 0.2648, 0.2061, 0.0591], ["Ti", 0.3923, 0.7577, 0.9549], ["O", 0.9193, 0.1609, 0.7984], ["O", 0.0545, 0.1615, 0.2613], ["O", 0.8406, 0.1312, 0.3888], ["O", 0.5018, 0.1611, 0.1902], ["O", 0.084, 0.6181, 0.7163], ["Ti", 0.0157, 0.0665, 0.4008], ["Nd", 0.7545, 0.9389, 0.2658], ["Ti", 0.2501, 0.3162, 0.5149], ["Nd", 0.5271, 0.1499, 0.6862], ["O", 0.3446, 0.8434, 0.3241], ["Nd", 0.5535, 0.5224, 0.7823], ["O", 0.5602, 0.1791, 0.4726], ["O", 0.618, 0.0298, 0.8738], ["O", 0.7722, 0.36, 0.524], ["O", 0.8884, 0.6577, 0.5385], ["Nd", 0.0506, 0.522, 0.4927], ["O", 0.5282, 0.6197, 0.9785], ["Ti", 0.9509, 0.768, 0.0154], ["O", 0.4655, 0.7889, 0.773]]}, "structure_after_r2scan": {"lattice_angstrom": [[10.992, -0.201, 0.131], [-0.201, 10.842, -0.421], [0.131, -0.421, 11.317]], "sites_fractional": [["O", 0.7424, 0.1536, 0.6158], ["Ti", 0.9353, 0.7881, 0.4319], ["O", 0.7929, 0.9113, 0.7451], ["O", 0.3022, 0.9014, 0.9476], ["Ti", 0.1458, 0.0929, 0.1306], ["Ti", 0.4579, 0.8318, 0.6138], ["O", 0.3783, 0.9668, 0.5812], ["Ti", 0.304, 0.2682, 0.917], ["O", 0.9999, 0.048, 0.5799], ["O", 0.704, 0.7565, 0.8837], ["Nd", 0.1983, 0.0513, 0.6523], ["O", 0.1253, 0.439, 0.3115], ["O", 0.1698, 0.8566, 0.7323], ["O", 0.3201, 0.2292, 0.609], ["O", 0.3166, 0.7029, 0.6101], ["Nd", 0.0883, 0.5191, 0.9696], ["Nd", 0.823, 0.0329, 0.9627], ["Ti", 0.7239, 0.2355, 0.461], ["O", 0.1325, 0.7287, 0.9093], ["Ti", 0.1996, 0.6859, 0.7467], ["O", 0.0049, 0.9388, 0.3488], ["O", 0.4786, 0.4417, 0.1772], ["Ti", 0.6641, 0.7166, 0.0508], ["Nd", 0.8837, 0.2781, 0.2061], ["O", 0.1303, 0.074, 0.8523], ["O", 0.99, 0.184, 0.0274], ["O", 0.9631, 0.8803, 0.8905], ["O", 0.5799, 0.9531, 0.3652], ["O", 0.7902, 0.0883, 0.1528], ["Ti", 0.8858, 0.5816, 0.199], ["O", 0.3302, 0.6877, 0.0834], ["O", 0.3837, 0.1436, 0.8397], ["Nd", 0.406, 0.0847, 0.3621], ["O", 0.1712, 0.3258, 0.8546], ["O", 0.0808, 0.7135, 0.4031], ["O", 0.9515, 0.3787, 0.8695], ["O", 0.0661, 0.2834, 0.5009], ["O", 0.0813, 0.9343, 0.0755], ["O", 0.5211, 0.7292, 0.4813], ["Ti", 0.6193, 0.8783, 0.8176], ["Ti", 0.8372, 0.0175, 0.6301], ["Nd", 0.8714, 0.7088, 0.7512], ["Nd", 0.7952, 0.343, 0.7369], ["O", 0.3477, 0.5762, 0.3433], ["O", 0.5889, 0.9313, 0.6602], ["O", 0.2675, 0.0214, 0.1986], ["Ti", 0.5078, 0.8062, 0.3347], ["O", 0.3227, 0.2964, 0.3515], ["Ti", 0.2753, 0.4333, 0.2675], ["Ti", 0.1375, 0.9112, 0.8923], ["O", 0.0247, 0.6881, 0.14], ["O", 0.5002, 0.5049, 0.5612], ["O", 0.9539, 0.4544, 0.1138], ["O", 0.5947, 0.7657, 0.1984], ["O", 0.2513, 0.4593, 0.1039], ["O", 0.1975, 0.0977, 0.4446], ["O", 0.6994, 0.3032, 0.0849], ["Ti", 0.3711, 0.576, 0.5043], ["Nd", 0.1752, 0.8165, 0.2401], ["O", 0.8171, 0.9107, 0.5009], ["O", 0.243, 0.4672, 0.5369], ["O", 0.8402, 0.7364, 0.3122], ["Nd", 0.7055, 0.5513, 0.488], ["O", 0.3178, 0.6131, 0.837], ["O", 0.8102, 0.8386, 0.0806], ["O", 0.7222, 0.5548, 0.6998], ["O", 0.6869, 0.3286, 0.3271], ["Nd", 0.448, 0.052, 0.018], ["Ti", 0.5896, 0.3103, 0.194], ["O", 0.7434, 0.596, 0.1139], ["O", 0.87, 0.4985, 0.333], ["O", 0.913, 0.639, 0.9344], ["O", 0.4151, 0.4004, 0.9321], ["O", 0.5252, 0.8539, 0.9918], ["Ti", 0.4097, 0.5173, 0.0611], ["O", 0.5961, 0.3271, 0.763], ["Ti", 0.0187, 0.2282, 0.8785], ["O", 0.2656, 0.193, 0.0524], ["Ti", 0.3868, 0.7532, 0.9491], ["O", 0.895, 0.148, 0.7951], ["O", 0.0618, 0.1619, 0.2573], ["O", 0.8511, 0.1474, 0.3894], ["O", 0.5057, 0.1607, 0.1921], ["O", 0.069, 0.5973, 0.6973], ["Ti", 0.0333, 0.1045, 0.418], ["Nd", 0.777, 0.9458, 0.2811], ["Ti", 0.2344, 0.2941, 0.4964], ["Nd", 0.5238, 0.1438, 0.6752], ["O", 0.3589, 0.8585, 0.3297], ["Nd", 0.5219, 0.5184, 0.7738], ["O", 0.5624, 0.1925, 0.4797], ["O", 0.6213, 0.0388, 0.8857], ["O", 0.8007, 0.3759, 0.5347], ["O", 0.8821, 0.6707, 0.5409], ["Nd", 0.0297, 0.51, 0.4846], ["O", 0.5278, 0.6159, 0.9764], ["Ti", 0.9567, 0.7765, 0.0195], ["O", 0.4784, 0.7767, 0.7721]]}, "run_times": ["r²SCAN and HSE06 on the channel's crystal in our DFT code (8 atoms): 85 s on 16 vCPUs (Intel Xeon).", "melt, quench and vibrations of the glass with PET-MAD, 6 runs (98 atoms): 1,600 to 2,170 s each on 4 vCPUs (AMD EPYC).", "r²SCAN relaxation of the glass in our DFT code, 6 runs (98 atoms): 562 to 1,121 s each on 16 vCPUs (Intel Xeon).", "levels of the glass in our DFT code, once with HSE06 and twice with dielectric-dependent PBE0, 6 runs (98 atoms): 408 to 662 s each on 16 vCPUs (Intel Xeon).", "melt and quench of the insulator on the channel with PET-MAD, 10 runs (226 atoms): 522 to 1,366 s each on 16 vCPUs (AMD EPYC, Intel Xeon).", "r²SCAN relaxation of the stack in our DFT code, 10 runs (226 atoms): 330 to 969 s each on 16 vCPUs (AMD EPYC, Intel Xeon)."]}